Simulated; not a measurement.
{"series": "Core levels after a step on amorphous SiO₂ with 4.1 OH per nm²: BCl₃ loses one Cl after another, the first as it arrives from the gas", "what_changes": "the number of ligands already lost", "about": "These values are gathered from the members' own records, and the series may have further members that aren't given here. A pair of members is compared in the methods that have both. The methods disagree on it if two put it in opposite orders, each by more than any stated margin, and it's otherwise too close to tell if one is within that margin. Signs are counted likewise. A percentage is null where the mean size is within the margin. Agreement between methods doesn't show that they're right.", "quantities": [{"quantity": "B 1s binding energy from the clean face's vacuum level, in eV", "methods_and_checks": ["Plane-wave PAW DFT in VASP 6.6.1, as the difference of total energies with and without a core hole, corrected on a surface for the hole's periodic images. Each functional takes the same structure, which r²SCAN+rVV10 in our DFT code relaxed, mostly from a learned potential's proposal. Each element's binding energies are tied to one measured line, so the functionals' agreement on their size shows little, and it's their changes between members that test them. The runs have a frozen core, and on our test molecules r²SCAN's 2p shifts of Al, Si, P and S were on average 6 to 7% larger than all-electron PySCF's, by up to 0.6 eV, and some metals' were off by as large a share or more. A small shift whose initial- and final-state parts nearly cancel can be off by a larger one. A member with unlike atoms of an element gives the sort that its note names. Unless the quantity names an element, that atom can be of another element from one member to the next, as the one that binds comes first. Outside metals each face has its own zero, its vacuum level, so a change of binding energy between faces includes that of their potentials, and spectra wouldn't show it as it stands. Members can differ in their site and coverage, and their own records have the known errors."], "members": [{"member": "0", "note": "1s of B in BCl2, bonded to 2 Cl, and to O of the surface; its sort is unchecked against measurements", "r²SCAN": 199.4, "HSE06": 199.39, "PBEsol": 199.31}, {"member": "1", "note": "1s of B in BCl, bonded to Cl, and to 2 O of the surface; its sort is unchecked against measurements", "r²SCAN": 199.15, "HSE06": 199.11, "PBEsol": 199.07}, {"member": "2", "note": "1s of B, bonded to 3 O of the surface; its sort is unchecked against measurements", "r²SCAN": 199.06, "HSE06": 198.99, "PBEsol": 198.99}], "agreement": {"margin": 0.1, "all methods": {"on_each_member's_sign": {"agree": 3, "disagree": 0}, "on_each_pair's_order": {"agree": 2, "disagree": 0, "too_close_to_tell": 1}}, "HSE06 against r²SCAN": {"on_each_member's_sign": {"agree": 3, "disagree": 0}, "on_each_pair's_order": {"agree": 2, "disagree": 0, "too_close_to_tell": 1}, "mean_difference": -0.04, "mean_absolute_difference_as_percent_of_the_mean_size": 0.0, "mean_absolute_difference_in_changes_between_members_as_percent_of_their_mean_size": 17.6}, "PBEsol against r²SCAN": {"on_each_member's_sign": {"agree": 3, "disagree": 0}, "on_each_pair's_order": {"agree": 2, "disagree": 0, "too_close_to_tell": 1}, "mean_difference": -0.08, "mean_absolute_difference_as_percent_of_the_mean_size": 0.0, "mean_absolute_difference_in_changes_between_members_as_percent_of_their_mean_size": 5.9}}}, {"quantity": "Cl 2p3/2 binding energy from the clean face's vacuum level, in eV", "methods_and_checks": ["Plane-wave PAW DFT in VASP 6.6.1, as the difference of total energies with and without a core hole, corrected on a surface for the hole's periodic images. Each functional takes the same structure, which r²SCAN+rVV10 in our DFT code relaxed, mostly from a learned potential's proposal. Each element's binding energies are tied to one measured line, so the functionals' agreement on their size shows little, and it's their changes between members that test them. The runs have a frozen core, and on our test molecules r²SCAN's 2p shifts of Al, Si, P and S were on average 6 to 7% larger than all-electron PySCF's, by up to 0.6 eV, and some metals' were off by as large a share or more. A small shift whose initial- and final-state parts nearly cancel can be off by a larger one. A member with unlike atoms of an element gives the sort that its note names. Unless the quantity names an element, that atom can be of another element from one member to the next, as the one that binds comes first. Outside metals each face has its own zero, its vacuum level, so a change of binding energy between faces includes that of their potentials, and spectra wouldn't show it as it stands. Members can differ in their site and coverage, and their own records have the known errors."], "members": [{"member": "0", "note": "2p3/2 of Cl in BCl2, bonded to B; its sort is unchecked against measurements", "r²SCAN": 206.13, "HSE06": 206.15, "PBEsol": 206.08}, {"member": "1", "note": "2p3/2 of Cl in BCl, bonded to B; its sort is unchecked against measurements", "r²SCAN": 205.8, "HSE06": 205.82, "PBEsol": 205.76}], "agreement": {"margin": 0.1, "all methods": {"on_each_member's_sign": {"agree": 2, "disagree": 0}, "on_each_pair's_order": {"agree": 1, "disagree": 0}}, "HSE06 against r²SCAN": {"on_each_member's_sign": {"agree": 2, "disagree": 0}, "on_each_pair's_order": {"agree": 1, "disagree": 0}, "mean_difference": 0.02, "mean_absolute_difference_as_percent_of_the_mean_size": 0.0, "mean_absolute_difference_in_changes_between_members_as_percent_of_their_mean_size": 0.0}, "PBEsol against r²SCAN": {"on_each_member's_sign": {"agree": 2, "disagree": 0}, "on_each_pair's_order": {"agree": 1, "disagree": 0}, "mean_difference": -0.045, "mean_absolute_difference_as_percent_of_the_mean_size": 0.0, "mean_absolute_difference_in_changes_between_members_as_percent_of_their_mean_size": 3.0}}}, {"quantity": "shift from the substrate's own line, of a surface atom that the species has changed, in eV", "methods_and_checks": ["Plane-wave PAW DFT in VASP 6.6.1, as the difference of total energies with and without a core hole, corrected on a surface for the hole's periodic images. Each functional takes the same structure, which r²SCAN+rVV10 in our DFT code relaxed, mostly from a learned potential's proposal. Each element's binding energies are tied to one measured line, so the functionals' agreement on their size shows little, and it's their changes between members that test them. The runs have a frozen core, and on our test molecules r²SCAN's 2p shifts of Al, Si, P and S were on average 6 to 7% larger than all-electron PySCF's, by up to 0.6 eV, and some metals' were off by as large a share or more. A small shift whose initial- and final-state parts nearly cancel can be off by a larger one. A member with unlike atoms of an element gives the sort that its note names. Unless the quantity names an element, that atom can be of another element from one member to the next, as the one that binds comes first. Outside metals each face has its own zero, its vacuum level, so a change of binding energy between faces includes that of their potentials, and spectra wouldn't show it as it stands. Members can differ in their site and coverage, and their own records have the known errors."], "members": [{"member": "0", "note": "1s of surface O bonded to Si, and to B of the species; its sort is unchecked against measurements", "r²SCAN": 0.69, "HSE06": 0.71, "PBEsol": 0.71}, {"member": "1", "note": "1s of surface O bonded to Si, and to B of the species; its sort is unchecked against measurements", "r²SCAN": 0.23, "HSE06": 0.25, "PBEsol": 0.26}, {"member": "2", "note": "1s of surface O bonded to Si, and to B of the species; its sort is unchecked against measurements", "r²SCAN": 0.02, "HSE06": 0.08, "PBEsol": 0.07}], "agreement": {"margin": 0.1, "all methods": {"on_each_member's_sign": {"agree": 2, "disagree": 0, "too_close_to_tell": 1}, "on_each_pair's_order": {"agree": 3, "disagree": 0}}, "HSE06 against r²SCAN": {"on_each_member's_sign": {"agree": 2, "disagree": 0, "too_close_to_tell": 1}, "on_each_pair's_order": {"agree": 3, "disagree": 0}, "mean_difference": 0.0333, "mean_absolute_difference_as_percent_of_the_mean_size": 10.6, "mean_absolute_difference_in_changes_between_members_as_percent_of_their_mean_size": 6.0}, "PBEsol against r²SCAN": {"on_each_member's_sign": {"agree": 2, "disagree": 0, "too_close_to_tell": 1}, "on_each_pair's_order": {"agree": 3, "disagree": 0}, "mean_difference": 0.0333, "mean_absolute_difference_as_percent_of_the_mean_size": 10.6, "mean_absolute_difference_in_changes_between_members_as_percent_of_their_mean_size": 4.5}}}]}